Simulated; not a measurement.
{"formula": "KI", "space_group": "Fm-3m", "property": "the electronic and static permittivities, Born charges and optical vibrations at Γ", "method": {"name": "a repeat of the dielectric response, starting from the crystal as relaxed in r²SCAN+rVV10", "program": "VASP 6.6.1", "run_in": "r²SCAN+rVV10", "the_first_calculation_was_run_in": "r²SCAN+rVV10", "as_run": ["VASP calculated the response to a field from finite fields, and the vibrations at Γ from displacements in r²SCAN+rVV10, for the crystal as our DFT code relaxed it."], "by_quantity": ["birefringence: r²SCAN+rVV10, of the electrons alone, at long wavelengths; in size", "refractive index: r²SCAN+rVV10, of the electrons alone, at long wavelengths"], "the_first_calculation_in_general": "Perturbation theory gives the electronic permittivity and, except in most magnets, the Born charges. Where it can't take the ground state's functional, another stands in. Harmonic vibrations give the ions' part. Against measurements, r²SCAN's electronic permittivity was typically 5% off (HSE06's 2%), at worst 31% high or 66% low, and the top frequency 3%. Across 120 crystals, r²SCAN's static permittivity was typically 4% off below 20, and 21% above. Our DFT code gives the electrons' response and force constants. A repeat uses VASP. Our own scripts take slopes where runs give only forces or Berry phases, impose symmetry and sum rules, find the modes, and apply Gonze and Lee's formulas.", "caveats": ["VASP's response to a field is on a fixed k-mesh, and unlike our DFT code's has no test of its own error."]}, "notes": ["VASP calculated the response to a field from finite fields, and the vibrations at Γ from displacements in r²SCAN+rVV10, for the crystal as our DFT code relaxed it.", "VASP's response to a field is on a fixed k-mesh, and unlike our DFT code's has no test of its own error. We set its finite fields up to 2.5 times as strong as those from which VASP warns of tunnelling."], "values": {"electronic_permittivity": 2.8, "static_permittivity": 4.7, "refractive_index": 1.672, "birefringence": 0, "lowest_optical_vibration_at_Γ_in_cm⁻¹": 109, "highest_vibration_at_Γ_without_the_longitudinal_shift_in_cm⁻¹": 109, "highest_vibration_at_Γ_with_the_longitudinal_shift_in_cm⁻¹": 142}, "structure": {"cell": {"a": 7.006}, "sites": [["K", "4a", 0, 0, 0], ["I", "4b", 0.5, 0.5, 0.5]], "relaxed_in": "r²SCAN+rVV10", "starting_structure": "a measured one from the Crystallography Open Database"}, "notes_on_the_results": {"notes": ["Electronic permittivity ε∞, with the ions held: 2.80. Well below the gap and above the vibrations, the mean gives a refractive index of 1.672.", "Born charges in e, as means over directions: K +1.09, I −1.09.", "Static permittivity, with the ions free and the cell held: 4.69. The ions' part comes from the vibration at 109 cm⁻¹, whose kinetic energy is 76% K and 24% I.", "Optical vibrations at Γ, without the longitudinal shift, in cm⁻¹: 109* (×3). Those marked * are infrared-active. With the field that a long polar wave brings, the highest frequency in any direction is 142 cm⁻¹."]}, "run_times": {"this_calculation": ["VASP, r²SCAN+rVV10 finite-field permittivity and Born charges with their ground state (2 atoms, 4×4×4 k-mesh): 6.6 min on 16 vCPUs (AMD EPYC).", "VASP, r²SCAN+rVV10 forces in one displaced cell for Γ phonons, 2 runs (2 atoms, 5×5×5 k-mesh): 25 to 30 s each on 16 vCPUs.", "Together these used 2.0 vCPU-hours."]}}